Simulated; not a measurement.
{"formula": "Ni2FeAl", "space_group": "Fm-3m", "property": "Bader charges", "method": {"name": "r²SCAN, with Bader's analysis of the density", "program": "our DFT code", "known_error": "In our tests on over 100 crystals, our DFT code's and VASP's mean charges of an element differed by 0.01 e in the median, and by about 0.3 e at most, in perchlorates, where our DFT code's match a calculation with all the electrons."}, "notes": ["A Bader charge is not an oxidation state: in a salt it's usually smaller, and in an alloy it also counts how the atoms share the space.", "Our own script averages the atoms' charges, and gives any maximum of the density on a bond between two like atoms of a non-metal or metalloid to those atoms.", "Electrons between the atoms, as in an electride, count as an atom's unless the density has a maximum there.", "The remaining notes are on the crystal's structure and ground state.", "r²SCAN puts the magnetic metals Cr, Fe and Co too low in energy beside many of their compounds, so one that has been made can seem unstable, most of all where that element is among its competing phases.", "r²SCAN can give a metal moments that are too large, or that the real one lacks, and can choose the wrong order."], "structure": {"cell": {"a": 5.704}, "sites": [["Ni", "8c", 0.25, 0.25, 0.25], ["Fe", "4a", 0, 0, 0], ["Al", "4b", 0.5, 0.5, 0.5]], "relaxed_in": "r²SCAN", "starting_structure": "a calculated one from the Open Quantum Materials Database"}, "values": {"mean_charges_e": {"Ni": -1.1, "Fe": 0.38, "Al": 1.82}, "mean_basin_volumes_Å3": {"Ni": 14.7, "Fe": 10.9, "Al": 6.0}}, "ground_state": {"method": "r²SCAN", "program": "our DFT code", "energy_above_hull_meV_per_atom": 48, "magnetic_order": "ferromagnetic"}, "run_times": {"this_property": ["Our DFT code, r²SCAN single point with Bader charges (4 atoms, 6,912 k-points, spin-polarised): 35 s on 4 vCPUs (Intel Xeon)."]}}